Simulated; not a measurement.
{"material": "amorphous SiO₂/largely crystalline HfO₂ with an oxide layer of 50% Na and 50% Zr", "family": "dipole layers between amorphous silica and largely crystalline hafnia", "design": {"dopant": "Zr", "codopant": "Na", "share": 50}, "added_cations_1e14_per_cm2": {"Na": 3.63, "Zr": 3.63}, "method": "Learned potentials made this structure. NEP89 quenched the two films, and PET-MAD relaxed them, and then, with every mass set to 25 u, melted the middle of the stack at 5000 K, held it at 3200 K for 4.5 ps, cooled it to 1400 K in 9 ps and then to 100 K, and relaxed it. r²SCAN at 500 eV (PAW, Γ point, dipole correction) then relaxed it for up to 12 steps, towards 0.12 eV/Å. Atoms tagged 0 stayed where the potentials put them, and those tagged 2 moved as one body. The undoped stacks' and crystalline oxides' values were calculated beforehand in the DFT code, with the same PAW files. A threshold shift is the vacuum step of a blank, which is the same stack with a layer of HfO₂, less this stack's.", "check_against_measurements": "This method missed its check: for six elements, differences between mean shifts were 0.32 V off, where 0.25 was allowed and predicting no change gives 0.44. That supports a large change's direction, and not its size. The other quantities are unchecked. No measured shift was compared for Na. No measured shift was compared for Zr.", "limits": "There is no silicon channel, gate metal or fixed charge, and the layer was put at the interface by hand. The potentials have no explicit long-range electrostatics. PET-MAD's energies favour large dipoles more than r²SCAN's do, so it probably exaggerates differences between layers. The slab's free faces can set its gap. The melt's height is fixed by an assumed volume for each oxide, which the added thickness mostly repeats.", "note": "This is one small glass. Its step scatters from glass to glass by 0.6 to 1.2 V, depending on the layer, so only the mean of many is a prediction. A state's shares are as the DFT code divides it among the atoms, and another division would give other shares.", "zero_of_the_shifts": "The blank only adds HfO₂ to HfO₂, which should shift nothing, yet its vacuum step lies 0.26 ± 0.05 V from that of the stack with no layer, for an unknown cause. So the zero of these shifts is unsure by about that much, and those from the blank were mostly more negative than the measured ones.", "threshold_shift_of_all_cells_V": {"mean": -0.966, "standard_error": 0.083, "cells": 127, "mean_from_the_stack_with_no_layer": -0.701}, "r2SCAN": {"vacuum_step_hafnia_less_silica_eV": -0.727, "slab_gap_eV": 3.995, "highest_filled_state_shares": {"Si": 0.03, "O": 0.94, "Hf": 0.0, "Zr": 0.01, "Na": 0.02}, "lowest_empty_state_shares": {"Si": 0.0, "O": 0.4, "Hf": 0.59, "Zr": 0.0, "Na": 0.0}, "threshold_shift_V": -1.248, "largest_force_left_eV_per_angstrom": 0.117, "dopants": {"Na": {"effective_coordination_number": 4.82, "oxygen_bond_angstrom": 2.42, "share_of_its_oxygens_on_Si": 0.59, "share_of_its_oxygens_on_Hf": 0.53}, "Zr": {"effective_coordination_number": 4.69, "oxygen_bond_angstrom": 2.048, "share_of_its_oxygens_on_Si": 0.5, "share_of_its_oxygens_on_Hf": 0.56}}, "Si_O_Si_bridges": 39, "oxygens_on_one_Si": 18, "O_O_bonds": 0}, "structure_from_the_learned_potentials": {"cell_angstrom": [10.5, 10.5, 29.0], "elements": "Si Si O O O Si O Si Si O O Si O O Si O O O O O O Si O O Si Si Si Si O O O Si O O O O Si O Si O O O O O Si O O O Si O O Si O Si O O Si O O O Si O Si O O O O O Si O Si O O O O Hf O Hf O Hf O O Hf O Hf Hf O O Hf O O O Hf O Hf O Hf O O O Hf O Hf O Hf Hf O Hf O O O O O O O O O O O O Hf O O O O Hf Hf O O Hf O O O Hf Hf Hf O Hf O O Hf O O O Zr Na O Zr O Na O O Na O Zr O O O Zr O O Na", "tags": "011011000100011110110110101111011001110111111100100100111010000011000100212111112222122221121212211111221112212111212121221212121222212221112211111111111111111111", "positions_angstrom": [[5.265, 9.789, 6.368], [7.54, 5.778, 9.46], [0.213, 7.743, 14.759], [4.364, 3.748, 6.773], [8.624, 5.22, 10.552], [0.579, 6.199, 15.013], [2.082, 4.79, 7.424], [4.171, 7.804, 8.382], [0.012, 1.104, 7.095], [5.269, 7.705, 12.35], [4.382, 6.175, 8.101], [0.307, 8.926, 6.104], [2.952, 1.602, 7.578], [1.607, 0.175, 16.034], [0.193, 7.977, 10.82], [0.644, 2.609, 13.908], [7.412, 4.464, 14.931], [5.263, 8.869, 7.746], [0.299, 3.924, 11.565], [8.723, 0.099, 13.934], [6.665, 4.502, 8.894], [6.608, 8.024, 11.478], [1.796, 2.912, 9.322], [0.81, 10.486, 6.207], [4.274, 0.296, 13.026], [8.231, 9.89, 6.34], [1.994, 8.796, 18.803], [8.559, 4.625, 16.065], [2.783, 3.628, 12.548], [0.268, 1.939, 18.061], [0.596, 0.721, 8.593], [6.145, 3.425, 14.909], [0.926, 5.267, 13.703], [3.448, 6.298, 5.732], [4.139, 8.991, 5.442], [9.647, 5.727, 15.684], [2.929, 9.411, 10.606], [7.182, 2.209, 10.482], [2.056, 1.378, 8.911], [1.507, 8.765, 10.334], [9.43, 8.386, 9.858], [1.885, 6.026, 15.968], [6.692, 6.895, 10.262], [5.239, 3.668, 13.584], [10.217, 4.96, 10.469], [1.986, 2.935, 16.394], [1.498, 8.148, 5.312], [10.365, 4.466, 8.9], [1.172, 3.814, 12.974], [6.758, 9.815, 5.682], [2.825, 8.132, 7.523], [6.157, 3.242, 9.861], [8.307, 6.558, 8.193], [2.994, 7.885, 5.916], [3.986, 8.388, 9.882], [2.918, 0.387, 9.854], [4.348, 3.226, 12.291], [8.932, 0.849, 6.732], [10.306, 8.593, 12.207], [9.318, 9.075, 5.414], [3.603, 5.219, 6.993], [0.397, 2.699, 6.985], [4.455, 2.186, 7.38], [5.073, 0.924, 6.543], [5.029, 3.83, 10.937], [0.474, 6.391, 10.667], [5.297, 2.321, 8.779], [10.45, 8.149, 7.522], [1.056, 3.74, 8.093], [6.862, 9.487, 10.911], [9.045, 8.014, 8.351], [8.076, 9.159, 7.774], [2.092, 5.685, 23.628], [5.245, 3.837, 16.221], [9.087, 5.685, 23.624], [0.172, 0.492, 19.554], [7.632, 7.767, 12.818], [5.583, 8.523, 18.055], [9.231, 7.048, 19.417], [7.32, 0.635, 19.508], [9.08, 2.876, 23.684], [2.086, 0.435, 23.634], [0.338, 1.727, 23.262], [0.342, 0.473, 21.678], [9.136, 3.211, 18.434], [9.094, 9.564, 22.164], [9.092, 0.436, 23.636], [0.337, 3.2, 21.876], [3.839, 6.975, 23.26], [6.627, 1.894, 15.055], [5.555, 7.127, 19.79], [5.589, 8.125, 23.687], [7.421, 6.133, 19.351], [5.585, 0.435, 23.62], [3.958, 5.897, 19.506], [7.347, 0.468, 21.678], [2.09, 4.313, 22.156], [9.03, 4.568, 20.027], [2.133, 4.69, 20.059], [4.588, 1.598, 12.074], [5.48, 3.109, 18.246], [3.538, 0.879, 14.316], [9.084, 4.31, 22.158], [7.325, 5.721, 21.678], [0.301, 5.922, 19.632], [3.866, 0.596, 19.587], [4.928, 9.217, 16.075], [5.582, 4.315, 22.16], [2.092, 2.877, 23.685], [2.021, 7.214, 19.208], [2.089, 8.127, 23.686], [7.59, 8.682, 15.287], [2.176, 1.737, 19.656], [5.553, 9.768, 19.889], [7.344, 8.446, 21.875], [9.333, 3.213, 16.289], [5.584, 5.683, 23.638], [8.995, 9.858, 19.99], [3.827, 0.466, 21.673], [4.245, 6.822, 17.659], [5.59, 9.556, 22.157], [5.582, 2.875, 23.685], [2.102, 9.75, 20.144], [3.84, 8.442, 21.867], [5.488, 1.819, 19.84], [3.834, 1.726, 23.254], [1.924, 3.263, 18.33], [3.836, 3.189, 21.859], [4.141, 1.55, 17.708], [7.338, 6.974, 23.262], [0.342, 8.446, 21.865], [0.344, 5.722, 21.673], [7.332, 3.195, 21.865], [0.421, 1.781, 15.773], [0.342, 6.979, 23.256], [2.091, 9.563, 22.158], [3.843, 5.718, 21.676], [7.623, 0.223, 15.696], [6.965, 10.13, 17.742], [3.7, 4.361, 18.107], [7.335, 1.729, 23.256], [9.094, 8.125, 23.688], [5.696, 4.582, 19.707], [9.052, 1.794, 19.864], [3.514, 0.249, 16.182], [9.064, 8.578, 17.633], [7.295, 2.284, 18.097], [5.854, 8.12, 14.229], [3.377, 9.446, 18.147], [8.495, 0.244, 10.0], [4.872, 6.519, 14.949], [5.622, 10.085, 13.543], [5.482, 0.384, 10.003], [3.359, 9.779, 12.11], [3.801, 5.542, 16.193], [7.926, 4.846, 17.605], [7.113, 7.364, 17.819], [0.603, 9.365, 18.268], [9.177, 8.688, 13.822], [9.335, 0.534, 16.453], [0.332, 4.538, 18.211], [7.198, 1.127, 12.524]]}, "structure_after_r2SCAN": {"cell_angstrom": [10.5, 10.5, 29.0], "elements": "Si Si O O O Si O Si Si O O Si O O Si O O O O O O Si O O Si Si Si Si O O O Si O O O O Si O Si O O O O O Si O O O Si O O Si O Si O O Si O O O Si O Si O O O O O Si O Si O O O O Hf O Hf O Hf O O Hf O Hf Hf O O Hf O O O Hf O Hf O Hf O O O Hf O Hf O Hf Hf O Hf O O O O O O O O O O O O Hf O O O O Hf Hf O O Hf O O O Hf Hf Hf O Hf O O Hf O O O Zr Na O Zr O Na O O Na O Zr O O O Zr O O Na", "tags": "011011000100011110110110101111011001110111111100100100111010000011000100212111112222122221121212211111221112212111212121221212121222212221112211111111111111111111", "positions_angstrom": [[5.265, 9.789, 6.368], [7.519, 5.79, 9.449], [0.043, 7.456, 14.645], [4.364, 3.748, 6.773], [8.568, 5.197, 10.544], [0.401, 5.907, 14.89], [2.082, 4.79, 7.424], [4.171, 7.804, 8.382], [0.012, 1.104, 7.095], [5.261, 7.674, 12.303], [4.382, 6.175, 8.101], [0.307, 8.926, 6.104], [2.952, 1.602, 7.578], [1.143, -0.308, 15.572], [0.14, 7.968, 10.872], [0.445, 2.359, 13.75], [7.222, 4.332, 14.733], [5.263, 8.869, 7.746], [0.165, 3.768, 11.46], [8.944, 0.181, 14.258], [6.665, 4.502, 8.894], [6.619, 8.038, 11.47], [1.809, 2.913, 9.316], [0.81, 10.486, 6.207], [4.226, 0.228, 12.984], [8.231, 9.89, 6.34], [1.644, 8.494, 18.602], [8.353, 4.362, 15.888], [2.616, 3.414, 12.413], [-0.031, 1.683, 17.946], [0.596, 0.721, 8.593], [5.968, 3.284, 14.767], [0.776, 5.019, 13.58], [3.448, 6.298, 5.732], [4.139, 8.991, 5.442], [9.489, 5.428, 15.562], [2.885, 9.366, 10.59], [7.151, 2.236, 10.522], [2.056, 1.378, 8.911], [1.484, 8.671, 10.337], [9.411, 8.37, 9.865], [1.696, 5.687, 15.842], [6.684, 6.922, 10.236], [4.998, 3.595, 13.514], [10.154, 4.926, 10.468], [1.774, 2.175, 16.223], [1.498, 8.148, 5.312], [10.365, 4.466, 8.9], [1.011, 3.569, 12.861], [6.758, 9.815, 5.682], [2.825, 8.132, 7.523], [6.13, 3.25, 9.864], [8.307, 6.558, 8.193], [2.994, 7.885, 5.916], [3.977, 8.383, 9.873], [2.877, 0.35, 9.852], [4.202, 3.118, 12.184], [8.932, 0.849, 6.732], [10.252, 8.705, 12.216], [9.318, 9.075, 5.414], [3.603, 5.219, 6.993], [0.397, 2.699, 6.985], [4.455, 2.186, 7.38], [5.073, 0.924, 6.543], [4.925, 3.786, 10.886], [0.371, 6.361, 10.793], [5.297, 2.321, 8.779], [10.45, 8.149, 7.522], [1.056, 3.74, 8.093], [6.853, 9.508, 10.909], [9.045, 8.014, 8.351], [8.076, 9.159, 7.774], [1.727, 5.371, 23.417], [5.076, 3.66, 16.089], [8.723, 5.371, 23.413], [-0.244, 0.147, 19.302], [7.644, 7.799, 12.791], [5.205, 8.238, 17.9], [8.885, 6.723, 19.205], [6.953, 0.358, 19.335], [8.716, 2.562, 23.473], [1.722, 0.12, 23.423], [-0.026, 1.412, 23.051], [-0.022, 0.159, 21.467], [8.812, 2.879, 18.231], [8.73, 9.25, 21.953], [8.728, 0.122, 23.424], [-0.027, 2.885, 21.664], [3.475, 6.661, 23.049], [6.496, 1.776, 14.858], [5.206, 6.824, 19.609], [5.224, 7.811, 23.476], [7.084, 5.837, 19.146], [5.22, 0.12, 23.409], [3.598, 5.589, 19.309], [6.983, 0.154, 21.467], [1.726, 3.998, 21.946], [8.702, 4.24, 19.814], [1.79, 4.392, 19.846], [4.528, 1.507, 11.996], [5.131, 2.806, 18.07], [3.417, 0.797, 14.233], [8.72, 3.996, 21.947], [6.961, 5.407, 21.467], [-0.038, 5.582, 19.412], [3.528, 0.31, 19.394], [4.573, 9.053, 15.861], [5.218, 4.0, 21.95], [1.727, 2.563, 23.474], [1.682, 6.92, 19.034], [1.725, 7.813, 23.475], [7.466, 8.688, 15.215], [1.916, 1.494, 19.446], [5.189, 9.452, 19.713], [6.979, 8.131, 21.664], [9.033, 2.887, 16.063], [5.22, 5.369, 23.428], [8.613, 9.529, 19.773], [3.463, 0.152, 21.462], [3.889, 6.591, 17.496], [5.226, 9.242, 21.946], [5.218, 2.561, 23.474], [1.717, 9.472, 19.926], [3.476, 8.127, 21.656], [5.164, 1.529, 19.684], [3.47, 1.411, 23.043], [1.616, 2.925, 18.068], [3.472, 2.875, 21.648], [3.887, 1.236, 17.532], [6.974, 6.66, 23.051], [-0.022, 8.131, 21.654], [-0.021, 5.408, 21.462], [6.968, 2.881, 21.654], [-0.012, 1.315, 15.508], [-0.022, 6.664, 23.045], [1.727, 9.249, 21.948], [3.479, 5.404, 21.465], [7.357, 0.145, 15.812], [6.538, 9.854, 17.593], [3.37, 4.083, 17.856], [6.97, 1.414, 23.045], [8.73, 7.811, 23.476], [5.344, 4.28, 19.515], [8.668, 1.486, 19.672], [3.014, 0.058, 15.993], [8.681, 8.29, 17.524], [6.938, 1.971, 17.839], [5.709, 8.067, 14.202], [3.003, 9.176, 17.938], [8.465, 0.257, 9.974], [4.754, 6.399, 14.835], [5.585, 10.044, 13.491], [5.449, 0.38, 10.007], [3.306, 9.696, 12.098], [3.656, 5.347, 15.986], [7.687, 4.565, 17.402], [6.73, 7.069, 17.611], [0.262, 9.032, 18.031], [9.167, 8.68, 13.874], [8.967, 0.248, 16.818], [0.022, 4.224, 17.964], [7.198, 1.104, 12.572]]}, "run_times": ["melt and quench of 2 cells with the learned potential PET-MAD, 64 runs (162 atoms): 2,088 to 6,656 s each on 4 vCPUs (AMD EPYC, Intel Xeon).", "r²SCAN relaxation, 127 runs (162 atoms): 109 to 982 s each on 16 vCPUs (AMD EPYC, Intel Xeon).", "HSE06 single point, 4 runs (162 atoms): 477 to 1,001 s each on 16 vCPUs (AMD EPYC, Intel Xeon)."]}